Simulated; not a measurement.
{"formula": "Ba2Sr5Ca5", "space_group": "C2/m", "property": "electric field gradients and quadrupole couplings", "method": {"name": "r²SCAN", "program": "dft", "known_error": "In our tests on 74 crystals, 83 quadrupole couplings of various elements lay typically 10% from the measured ones, and within 25% four times in five, though small ones can be far off."}, "notes": ["The gradients are for atoms at rest. Vzz is the tensor's principal value of largest size. A coupling is the size of eQVzz/h, for the isotope's tabulated quadrupole moment Q (Stone, IAEA, INDC(NDS)-0833, 2021). A site's number counts its element's sites in the structure's order."], "caution": "Some of these results are doubtful; see the notes after them.", "structure": {"cell": {"a": 17.803, "b": 5.89, "c": 13.355, "beta": 116.37}, "sites": [["Ba", "4i", 0.1628, 0, 0.4972], ["Sr", "2a", 0, 0, 0], ["Sr", "4i", 0.0845, 0, 0.7593], ["Sr", "4i", 0.2468, 0, 0.2376], ["Ca", "2d", 0, 0.5, 0.5], ["Ca", "4i", 0.3323, 0, 0.9983], ["Ca", "4i", 0.4224, 0, 0.7618]], "relaxed_in": "r²SCAN", "starting_structure": "a calculated one from the Alexandria database"}, "values": {"sites": {"Ba": {"Vzz_1e21_V_per_m2": 1.72, "asymmetry": 0.91, "Vzz_axis": "along a", "isotope": "137Ba", "quadrupole_coupling_size_MHz": 9.81, "highest_NQR_line_MHz": 5.53}, "Sr1": {"Vzz_1e21_V_per_m2": -1.09, "asymmetry": 0.89, "isotope": "87Sr", "quadrupole_coupling_size_MHz": 8.06, "highest_NQR_line_MHz": 1.25}, "Sr2": {"Vzz_1e21_V_per_m2": 1.15, "asymmetry": 0.22, "isotope": "87Sr", "quadrupole_coupling_size_MHz": 8.45, "highest_NQR_line_MHz": 1.4}, "Sr3": {"Vzz_1e21_V_per_m2": 0.34, "asymmetry": 0.39, "isotope": "87Sr", "quadrupole_coupling_size_MHz": 2.51, "highest_NQR_line_MHz": 0.414}, "Ca1": {"Vzz_1e21_V_per_m2": -0.69, "asymmetry": 0.24, "isotope": "43Ca", "quadrupole_coupling_size_MHz": 0.685, "highest_NQR_line_MHz": 0.146}, "Ca2": {"Vzz_1e21_V_per_m2": 0.4, "asymmetry": 0.94, "isotope": "43Ca", "quadrupole_coupling_size_MHz": 0.398, "highest_NQR_line_MHz": 0.077}, "Ca3": {"Vzz_1e21_V_per_m2": -0.33, "asymmetry": 0.04, "isotope": "43Ca", "quadrupole_coupling_size_MHz": 0.328, "highest_NQR_line_MHz": 0.07}}}, "ground_state": {"method": "r²SCAN", "program": "dft", "energy_above_hull_meV_per_atom": 42, "magnetic_order": "none"}, "notes_on_the_results": {"notes": ["At Ba, a coarser mesh of k-points changes the gradient by 7%.", "At Sr1, Sr2, Sr3, Ca1, Ca2 and Ca3, a coarser mesh of k-points may change the gradient by up to a quarter, or by 0.04 × 10²¹ V/m² where it is small.", "Where the asymmetry is near 1, Vzz's sign and axis say little."]}, "run_times": {"this_property": ["r²SCAN single point with electric field gradients, 2 runs (12 atoms): 13 s (144 k-points) and 22 s (300 k-points) on 16 vCPUs (AMD EPYC)."]}}